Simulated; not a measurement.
{"formula": "Ca2PuTe3", "space_group": "Immm", "property": "band gap", "method": {"name": "HSE06, without phonons or spin–orbit coupling", "program": "dft", "known_error": "In our tests HSE06 left no gap in two magnets that are measured to have one of about 1 eV or more."}, "notes": ["The calculation keeps the crystal's symmetry, so it could miss a gap that needs orbitals or charges to order, or atoms to pair.", "The remaining notes are on the crystal's structure and ground state.", "A partly filled 5f shell has several states in r²SCAN, and a calculation can end in one that is up to 0.1 eV per atom above the lowest, with another gap and another ranking of the magnetic orders. In our tests, r²SCAN's volumes for metals with moments on plutonium ran from 6% too small to 10% too large.", "The ground state's moments on plutonium are the spins alone, without the orbital moments that spin–orbit coupling brings. The real moments on plutonium, and their order, may be quite different, and in many such metals they vanish.", "DFT can miss strong correlation in the 5f bands of plutonium, so the real states at the Fermi level may be quite different.", "r²SCAN+rVV10 can give a metal moments that are too large, or that the real one lacks, and can choose the wrong order."], "caution": "The crystal's structure or ground state is in some doubt; see the notes after the results.", "structure": {"cell": {"a": 4.477, "b": 6.365, "c": 13.507}, "sites": [["Ca", "4i", 0, 0, 0.3337], ["Pu", "2a", 0, 0, 0], ["Te", "2d", 0.5, 0, 0.5], ["Te", "4j", 0.5, 0, 0.1686]], "relaxed_in": "r²SCAN+rVV10", "starting_structure": "a calculated one from the Alexandria database"}, "values": {"band_gap_eV": 0.0}, "ground_state": {"method": "r²SCAN+rVV10", "program": "dft", "energy_above_hull_meV_per_atom": 32, "band_gap_eV": 0.0, "band_gap_with_spin_orbit_eV": 0.0, "magnetic_order": "antiferromagnetic", "kind_of_order_is_decided_in_this_method": false}, "notes_on_the_results": {"notes": ["The remaining notes are on the crystal's structure and ground state.", "The magnetic order is undecided, since the lowest states are too close to rank with confidence.", "Spin–orbit coupling takes the ground state's density of states at the Fermi level from 0.30 to 0.54 per eV per atom. So large a change may come from a sharp peak, and is then unreliable."]}, "run_times": {"this_property": ["HSE06 single point with band energies, 2 runs (24 atoms, 18 k-points, bands at 11 k-points, spin-polarised): 33 to 68 min each on 32 vCPUs (Intel Xeon).", "PBEsol+U single point, 3 runs (24 atoms, 8 k-points, spin-polarised): 63 to 70 s each on 4 vCPUs (Intel Xeon), summing to 3.3 min.", "PBEsol+U search for the lowest filling of the orbitals (24 atoms, 8 k-points, spin-polarised, light settings): 62 s on 4 vCPUs (Intel Xeon).", "Together these used 54 vCPU-hours."]}}